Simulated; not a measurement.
{"formula": "NbO2", "space_group": "C2/m", "property": "lattice thermal conductivity", "of": {"temperature_K": 600}, "method": {"name": "the phonons' Boltzmann equation with three-phonon, four-phonon and isotope scattering but none by electrons, and wave-like tunnelling between branches, on forces from r²SCAN", "program": "The DFT code, phono3py 4.13 and FourPhonon 1.3, with our own scripts for the force constants", "known_error": "In our test on six metals, against the lattice's part in published calculations that have the electrons' scattering, three came within 15% and three were about 2 to 4 times too high, and four carbides and nitrides that we checked for their high values were 4 to 9 times too high."}, "notes": ["The conductivity is a mean over directions, for the perfect lattice as it is at 0 K, whether or not that survives to this temperature.", "The force constants were fitted to the forces in 118 randomly displaced supercells, without the long-range forces of Born charges, which need a gap.", "In r²SCAN the crystal has no gap, or one of under 0.1 eV. Heat that electrons carry, which is most of a good metal's, is left out, and so is their scattering of phonons. In our test, InAs, InSb and black phosphorus, whose calculated gaps are under 0.1 eV, came within 13% of their measured conductivities. Cu, TiC and θ-TaN came within 15% of the lattice's part in published calculations that have that scattering, but W was 4 times as high. Al was about 2 to 3.5 times as high as published even without it. TiN, HfN, TaC and NbC, which were checked for their high values, were 4 to 9 times as high as published lattice parts.", "The strongest bonds set the cubic forces' share, which says little of a loosely held atom.", "The carriers' medians are weighted by the heat that each mode carries, and that of the free path needn't be the product of the other two. These medians follow whichever modes still carry the heat, so more scattering can raise them.", "Branches are counted from the lowest at each wavevector.", "The phonons' mesh has 910 wavevectors, and a listed mode's share of the heat is that of all its equivalent wavevectors together. The modes nearest Γ also stand for the longer waves that the mesh misses, so their shares, and those of the lowest frequencies, depend on the mesh.", "Tunnelling between branches is in the conductivity, and is left out of the shares of the heat and of the medians.", "The grains' walls are taken to scatter every phonon. The values by axis within one grain have the bulk crystal's tunnelling.", "An element's sites are numbered in the order in which the structure lists them.", "The heat capacity and the diffusivity too are the vibrations' alone.", "The supercells' electrons are smeared by 0.2 eV, which weakens any anomaly that comes from the Fermi surface.", "Wavevectors q are in the reciprocal axes of the conventional cell."], "caution": "The crystal's structure or ground state is in some doubt; see the notes after the results.", "values": {"conductivity_W_per_m_K": 5.2, "conductivity_by_axis_W_per_m_K": {"a": 4.8, "b": 6.4, "c": 4.4}, "principal_conductivities_W_per_m_K": [4.2, 4.8, 6.4], "isotopically_pure_conductivity_W_per_m_K": 5.2, "conductivity_in_100_nm_grains_W_per_m_K": 3.8, "conductivity_by_axis_within_one_100_nm_grain_W_per_m_K": {"a": 3.5, "b": 4.8, "c": 3.1}, "frequency_below_which_heat_is_carried_in_100_nm_grains_cm-1": {"50%": 97, "90%": 279}, "percent_of_heat_by_the_lowest_three_branches_in_100_nm_grains": 65, "lattice_thermal_diffusivity_mm2_per_s": 1.8, "isochoric_heat_capacity_MJ_per_m3_K": 2.83, "heat_carriers": {"median_free_path_nm": 22, "median_speed_km_per_s": 3.0, "median_lifetime_ps": 5.2, "percent_of_heat_capacity_that_carries_half_the_heat": 0.99}, "frequency_below_which_heat_is_carried_cm-1": {"50%": 70, "90%": 231}, "percent_of_heat_by_frequency_cm-1": {"0 to 50": 33, "50 to 100": 30, "100 to 150": 15, "150 to 200": 8, "200 to 250": 5, "250 to 300": 3, "300 to 350": 2, "over 350": 4}, "percent_of_heat_by_branch": {"1": 33, "2": 22, "3": 19, "4": 3, "5": 2, "6": 2, "7 to 36": 18}, "modes_that_carry_the_most_heat": [{"branch": 1, "at": "q = (1/5, 0, 0)", "equivalent_wavevectors": 2, "frequency_cm-1": 15, "speed_km_per_s": 2.8, "lifetime_ps": 220, "percent_of_heat": 2.9}, {"branch": 2, "at": "q = (0, 1/13, 0)", "equivalent_wavevectors": 2, "frequency_cm-1": 21, "speed_km_per_s": 3.2, "lifetime_ps": 110, "percent_of_heat": 2.6}, {"branch": 1, "at": "q = (0, 1/13, 0)", "equivalent_wavevectors": 2, "frequency_cm-1": 18, "speed_km_per_s": 2.9, "lifetime_ps": 130, "percent_of_heat": 2.4}, {"branch": 1, "at": "q = (0, 0, 1/7)", "equivalent_wavevectors": 2, "frequency_cm-1": 21, "speed_km_per_s": 2.7, "lifetime_ps": 120, "percent_of_heat": 2.0}, {"branch": 1, "at": "q = (1/5, 0, −1/7)", "equivalent_wavevectors": 2, "frequency_cm-1": 23, "speed_km_per_s": 3.1, "lifetime_ps": 91, "percent_of_heat": 2.0}, {"branch": 3, "at": "q = (0, 1/13, 0)", "equivalent_wavevectors": 2, "frequency_cm-1": 50, "speed_km_per_s": 7.2, "lifetime_ps": 15, "percent_of_heat": 1.8}, {"branch": 3, "at": "q = (1/5, 1/13, 0)", "equivalent_wavevectors": 4, "frequency_cm-1": 62, "speed_km_per_s": 7.0, "lifetime_ps": 9.7, "percent_of_heat": 1.7}, {"branch": 2, "at": "q = (0, 0, 1/7)", "equivalent_wavevectors": 2, "frequency_cm-1": 22, "speed_km_per_s": 3.0, "lifetime_ps": 86, "percent_of_heat": 1.7}], "heat_capacity_weighted_anharmonic_linewidth_percent_of_frequency": 2.9, "cubic_forces_at_classical_thermal_displacements_percent_of_harmonic": 22, "four_phonon_percent_of_heat_carrying_phonons_scattering": 9, "tunnelling_percent_of_conductivity": 8}, "structure": {"cell": {"a": 13.191, "b": 3.87, "c": 6.842, "beta": 111.56}, "sites": [["Nb", "4i", 0.0892, 0, 0.1561], ["Nb", "4i", 0.1932, 0, 0.7659], ["O", "4i", 0.0641, 0, 0.8335], ["O", "4i", 0.1387, 0, 0.4868], ["O", "4i", 0.2654, 0, 0.1548], ["O", "4i", 0.3611, 0, 0.8276]], "relaxed_in": "r²SCAN", "starting_structure": "a calculated one from the Alexandria database"}, "ground_state": {"method": "r²SCAN", "program": "dft", "energy_above_hull_meV_per_atom": 47, "magnetic_order": "none"}, "notes_on_the_results": {"notes": ["The direction of the lowest principal value lies 14° from the normal to a and b.", "The conductivity would be 9% higher without four-phonon scattering, and unchanged in the relaxation-time approximation.", "Our own correction for the longest sound waves, which phono3py's mesh samples poorly, gives 11% of the conductivity.", "Tunnelling isn't calculated again for the mean values without four-phonon scattering, with one isotope of each element and in grains, but is held at 0.40 W/(m K).", "By the fitted force constants, the lowest optical mode at Γ is 130 cm⁻¹, moving the atoms mostly along b, with 87% of its kinetic energy on Nb (66% on Nb2 and 21% on Nb1) and 13% on O; and the lowest mode of the waves that double the cell, at q = (0, 0, 1/2), is 52 cm⁻¹, moving the atoms mostly along b, with 79% of its kinetic energy on Nb (45% on Nb1 and 34% on Nb2) and 21% on O.", "A separate calculation of its harmonic spectrum, by frozen waves, found no imaginary mode at its own wavevectors.", "The remaining notes are on the crystal's structure and ground state.", "The crystal lies 47 meV per atom above another structure of this formula, one from the Materials Project in space group I4_1/a.", "The ground state's bands, in r²SCAN, touch or overlap only slightly, and that functional can close a real gap."]}, "run_times": {"this_property": ["Drawing of randomly displaced supercells: 2 s on 4 vCPUs (AMD EPYC).", "r²SCAN single point, 122 runs: from 16 s (36 atoms, 36 k-points) to 56 s (60 atoms, 50 k-points) on 16 vCPUs (AMD EPYC), summing to 60 min.", "phono3py and FourPhonon, phonon Boltzmann transport with three-phonon scattering and randomly sampled four-phonon processes, after a fit of force constants to given forces (12 atoms, 910 three-phonon q-points): 6.8 min on 16 vCPUs (AMD EPYC).", "Together these used 18 vCPU-hours."]}}